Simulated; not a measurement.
{"formula": "BiMg2GaO6", "space_group": "R3", "property": "spin–orbit splittings at the band edges", "method": {"name": "r²SCAN with spin–orbit coupling", "program": "dft", "known_error": "In our tests on 11 semiconductors with no atom heavier than tellurium, r²SCAN's split-off energies were typically 5% under the measured ones (in Carrier and Wei, arXiv:cond-mat/0403409), while its gaps are usually too narrow, and its spin splittings have had only one test against measurement (Sakano et al., arXiv:1205.3005)."}, "notes": ["The bands, and so the gap, were made self-consistent with spin–orbit coupling, with no atom moved.", "Coordinates of k are in the reciprocal axes of the conventional cell.", "The remaining notes are on the crystal's structure and ground state.", "The gap in r²SCAN is typically 20 to 30% too narrow, by our tests."], "values": {"r²SCAN_gap_without_the_coupling_eV": 1.84, "r²SCAN_gap_with_the_coupling_eV": 1.85, "valence_top_at": "near k = (0.34, −0.18, 0.03)", "conduction_bottom_at": "Γ", "valence_spin_splitting_meV": 11, "conduction_spin_splitting_meV": 0, "conduction_spin_splitting_coefficient_α_eV_Å": "under 0.05"}, "structure": {"cell": {"a": 5.212, "c": 13.942}, "sites": [["Bi", "3a", 0, 0, 0], ["Mg", "3a", 0, 0, 0.2085], ["Mg", "3a", 0, 0, 0.7103], ["Ga", "3a", 0, 0, 0.4981], ["O", "9b", 0.0134, 0.6989, 0.1052], ["O", "9b", 0.0416, 0.3741, 0.2682]], "relaxed_in": "r²SCAN", "starting_structure": "a calculated one from the Alexandria database"}, "ground_state": {"method": "r²SCAN", "program": "dft", "energy_above_hull_meV_per_atom": 36, "magnetic_order": "none"}, "notes_on_the_results": {"notes": ["Without the coupling, neither edge is a threefold level that lies clear of the other bands, so no split-off energy is given.", "Spins at the valence edge: the band's two branches lie 11 meV apart. The edge is a valley away from the k-points at which time reversal makes them meet, so it has no linear coefficient. Of such points the band comes nearest to the edge at Γ, 108 meV lower, near which its branches part by 2αk, with α of 0.17 eV Å along [0 0 1] and next to nothing across it.", "Spins at the conduction edge: the band's two branches lie within 1 meV of each other. Near Γ they have no splitting that is linear in k, or one with a coefficient under 0.05 eV Å."]}, "run_times": {"this_property": ["r²SCAN+SOC single point with band energies (10 atoms, 98 k-points, with a search for the band edges over many further k-points): 15 s on 16 vCPUs (AMD EPYC)."]}}